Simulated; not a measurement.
{"formula": "C12H10Cl2N2Zn", "space_group": "P-1", "property": "refractive index and optical absorption", "method": {"name": "r²SCAN+rVV10 by independent particles, moved to HSE06's gap, without excitons, local fields, phonons or spin–orbit coupling", "program": "dft", "known_error": "In our tests on 54 crystals with direct gaps over 1.2 eV, it missed the refractive index measured below the gap by 3% on average, while Abbe numbers were about a quarter too high, and absorption near the edge was often only half the measured."}, "notes": ["Local fields would lower the index and the absorption most for light polarised perpendicular to its chains.", "The onsets share the error of HSE06's gap. In our tests on 150 semiconductors to which it gave 1 to 4 eV, HSE06 missed the measured gap by 0.3 eV on average, and was up to about 1 eV too narrow in ionic ones.", "Coordinates of k are in the reciprocal axes of the conventional cell.", "The remaining notes are on the crystal's structure and ground state.", "The gap in r²SCAN+rVV10 is typically 20 to 30% too narrow, by our tests."], "caution": "The crystal's structure or ground state is in some doubt; see the notes after the results.", "values": {"refractive_index_at_long_wavelengths": 1.92, "electronic_permittivity": 3.67, "refractive_index_at_589_nm": 2.04, "refractive_index_at_589_nm_by_polarisation": {"at 46° from c": 1.89, "at 46° from b": 2.03, "at 30° from a": 2.18}, "birefringence_at_long_wavelengths": 0.198, "birefringence_at_589_nm": 0.291, "abbe_number": 8.1, "onset_of_direct_absorption_at_1_per_μm_eV": 3.27, "onset_above_band_gap_eV": 0.12, "onset_of_direct_absorption_at_10_per_μm_eV": 3.36, "direct_absorption_at_589_nm_per_μm": 0, "efficiency_of_an_ideal_solar_cell_0.5_μm_thick_by_direct_absorption_percent": 2.3}, "structure": {"cell": {"a": 4.937, "b": 8.301, "c": 14.552, "alpha": 77.52, "beta": 93.57, "gamma": 92.7}, "sites": [["N", "2i", 0.1847, 0.3165, 0.3292], ["N", "2i", 0.1882, 0.6608, 0.1584], ["H", "2i", -0.1184, 0.2173, 0.7369], ["H", "2i", 0.1355, 0.4633, 0.424], ["H", "2i", 0.1119, 0.2792, 0.0588], ["H", "2i", 0.1344, 0.0484, 0.6756], ["H", "2i", 0.2166, 0.1518, 0.2432], ["H", "2i", 0.2423, 0.5578, 0.0442], ["H", "2i", 0.2232, 0.7151, 0.4915], ["H", "2i", 0.2386, 0.0428, 0.8298], ["H", "2i", 0.467, 0.1182, 0.5664], ["H", "2i", 0.4741, 0.096, 0.0783], ["Zn", "2i", 0.422, 0.4944, 0.2498], ["C", "2i", -0.067, 0.6503, 0.5965], ["C", "2i", -0.0596, 0.2261, 0.8087], ["C", "2i", 0.0686, 0.2618, 0.9876], ["C", "2i", 0.0806, 0.9347, 0.6528], ["C", "2i", 0.1135, 0.1746, 0.3027], ["C", "2i", 0.1279, 0.6463, 0.0694], ["C", "2i", 0.1316, 0.7521, 0.5492], ["C", "2i", 0.1386, 0.1294, 0.8612], ["C", "2i", 0.213, 0.1488, 0.9528], ["C", "2i", 0.2144, 0.8977, 0.5782], ["C", "2i", 0.4277, 0.0106, 0.5358], ["C", "2i", 0.4286, 0.059, 0.0117], ["Cl", "2i", 0.3662, 0.635, 0.8425], ["Cl", "2i", 0.5973, 0.6394, 0.3541]], "relaxed_in": "r²SCAN+rVV10", "starting_structure": "a measured one from the Crystallography Open Database"}, "ground_state": {"method": "r²SCAN+rVV10", "program": "dft", "energy_above_hull_meV_per_atom": 200, "magnetic_order": "none"}, "notes_on_the_results": {"notes": ["Every transition is moved up by 0.68 eV, which makes the least direct gap 3.27 eV, as in HSE06. The band gap in HSE06 is 3.15 eV, and without phonons nothing is absorbed between the two.", "The transition across r²SCAN+rVV10's least direct gap, at the zone-boundary point k = (0.5, −0.5, 0), is weak: its Kane energy 2|p|²/m is 0.47 eV, as a mean over polarisations. The first transition at that point whose mean Kane energy is 1 eV or more lies 0.11 eV higher. But absorption is strong just above that gap, so the transition across the least direct gap doesn't describe the edge.", "Some polarisation reaches 1 per μm at 3.27 eV, and at 3.70 eV all of them do, a spread of 0.43 eV. The first polarisation lies at 48° from b and the last at 37° from c, 86° apart.", "Up to 10 eV, the mean ε₂, smoothed by 0.1 eV, has peaks of 6.8 at 3.5 eV, 2.3 at 6.5 eV, 2.1 at 7.4 eV and 1.8 at 8.1 eV.", "Sunlight (AM1.5G) offers 1.2 mA/cm² above the band gap of 3.15 eV, of which a film 500 nm thick on a mirror, with no reflection at its front, absorbs 0.9 by direct transitions. With only the radiative loss of a perfect absorber with that gap, a film's efficiency would be 2.3%.", "The remaining notes are on the crystal's structure and ground state.", "The crystal's relaxation moved far from the starting structure.", "Its volume ends 8% smaller and its cell's a ends 7% shorter than in the measured structure from which it began. The calculation leaves out thermal and zero-point expansion."]}, "run_times": {"this_property": ["HSE06 single point with band energies (54 atoms, 24 k-points, bands at 5 k-points): 48 s on 32 vCPUs (AMD EPYC).", "r²SCAN+rVV10 single point with independent-particle optics (54 atoms, 30 k-points, 231 bands, k·p interpolation between the k-points): 57 s on 16 vCPUs (AMD EPYC).", "r²SCAN+rVV10 single point with independent-particle optics (54 atoms, 30 k-points, 1 k-point for the optics, 78 empty bands): 32 s on 16 vCPUs (AMD EPYC).", "Together these used 49 vCPU-minutes."]}}